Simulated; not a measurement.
{"formula": "CaCu5", "space_group": "P6/mmm", "property": "orbital make-up of the electronic states", "method": {"name": "r²SCAN, with Löwdin's projections of the states", "program": "our DFT code", "known_error": "In our tests on 61 crystals, our DFT code and VASP agreed within 0.05 eV on a centre and 1 point on a share nine times in ten, but another choice of orbitals often changes a share by 10 to 60% of itself, and typically moves a centre by 0.1 eV, or by 0.3 for an early metal's d and 0.7 for a metal's p."}, "notes": ["Our DFT code projects the states on free atoms' orbitals, made orthogonal by Löwdin's method, and our own script averages over energy, so counts and shares are approximate.", "A shell's centre is the mean energy of the middle 80% of its filled states, over all its element's atoms, and its marks are the means around their 10% and 90% points. Its count includes its share of the bonds, so a formally empty shell has one too.", "Energies are from the Fermi level, and states are counted down to −12 eV. A shell may have gaps between its marks, so its centre is a mean and needn't be a level. Weight in a distant band can pull a mark far out, and the centre too.", "Densities of states are of both spins, and are converged to about 5%, except beside narrow peaks and in dips. Those at the Fermi level are averaged over about 0.1 eV, so beside a steep edge they take in its tail.", "The empty d shell of Ca is projected on for the shares, and not for the counts.", "The d shell of Ca is wide enough to take in part of the neighbours' states, so its weight at the Fermi level can be too high."], "caution": "Some of these results are doubtful; see the notes after them.", "structure": {"cell": {"a": 5.055, "c": 3.996}, "sites": [["Ca", "1a", 0, 0, 0], ["Cu", "2c", "1/3", "2/3", 0], ["Cu", "3g", 0.5, 0, 0.5]], "relaxed_in": "r²SCAN", "starting_structure": "a calculated one from the Materials Project"}, "values": {"filled_shells": {"Cu 3d": {"electrons_per_atom": 9.8, "centre_eV": -3.14, "lower_mark_eV": -4.3, "upper_mark_eV": -2.1}}, "states_at_the_fermi_level_per_eV_per_atom": 0.38, "mean_states_per_eV_per_atom_in_ranges_from_the_fermi_level": {"−1.5 to 0 eV": 0.3, "−0.3 to 0 eV": 0.34, "0 to 0.3 eV": 0.41, "0 to 1.5 eV": 0.43}, "shares_at_the_fermi_level_percent": {"Cu 3d": 23, "Ca 3d": 17, "the rest": 60}, "states_at_the_fermi_level_per_eV_per_atom_of_its_element": {"Ca 3d": 0.39, "Cu 3d": 0.11}}, "ground_state": {"method": "r²SCAN", "program": "our DFT code", "energy_above_hull_meV_per_atom": 0, "magnetic_order": "none"}, "notes_on_the_results": {"notes": ["Within 1.5 eV of the Fermi level the density of states, per eV and atom and averaged over about 0.1 eV, is highest (0.52) at +1.00 eV. Within 1.5 eV of the Fermi level it is lowest (0.27) at −0.85 eV.", "The rest of the states lies in shells that aren't named, such as most elements' outer s, or in no orbital, as between the atoms. At the Fermi level it is so large that the named shells are a poor description. Most metals' empty p shells aren't projected on, so their neighbours' counts and shares take in part of that weight."]}, "run_times": {"this_property": ["Our DFT code, r²SCAN single point with density of states, 2 runs (6 atoms, 576 k-points, 3,825-point k-mesh for the density of states): 18 s each on 4 vCPUs (AMD EPYC).", "Of these, the runs added for the analysis of the shells used 72 vCPU-seconds.", "Of these, the runs added for the analysis of the Fermi level used 72 vCPU-seconds."]}}